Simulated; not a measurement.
{"formula": "MgNiPt2", "space_group": "P4/mmm", "property": "magnetic ground state among collinear orders", "method": {"name": "r²SCAN", "program": "our DFT code", "known_error": "On metals of V to Ni other than oxides and halides in our tests, it told rightly whether a magnet has a net moment or is an antiferromagnet in 82 of 96, made strong magnets' net moments 14% too large on average, and gave moments to 13 of 22 that have no magnetic order. Its competing phases and elements may have used any of our builds. Put on one zero, their energies agreed within 0.13 meV per atom in nine of ten, but about one magnetic run in fifty ended in another state."}, "notes": ["The moments are spins alone, and a site's is that within a sphere whose radius is about 0.4 of its atom's shortest bond.", "The values with spin–orbit coupling rest on a further run, with no atom moved and the spins started along c. All the others leave it out.", "Plain r²SCAN's moments in the antiferromagnetic metals that we tested were about right where the measured ones are large, but 1 to 2 μB too high where those are about 2 μB or less. Plain r²SCAN also gives moments, small or large, to many metals that have no magnetic order."], "caution": "Some of these results are doubtful; see the notes after them.", "structure": {"cell": {"a": 4.316, "c": 3.017}, "sites": [["Mg", "1a", 0, 0, 0], ["Ni", "1c", 0.5, 0.5, 0], ["Pt", "2e", 0, 0.5, 0.5]], "relaxed_in": "r²SCAN", "starting_structure": "a calculated one from the Alexandria database"}, "values": {"magnetic_order": "antiferromagnetic", "kind_of_order_is_decided_in_this_method": true, "net_moment_μB_per_formula_unit": 0.0, "site_moments_μB": {"Ni": [0.87, -0.87]}, "with_spin_orbit": {"sizes_of_spin_moments_μB": {"Ni": 0.84}}, "without_it_on_the_same_k_points": {"sizes_of_spin_moments_μB": {"Ni": 0.87}}, "list_of_orders": [{"order": "the ground state's order (spins opposed in none of the Ni–Ni pairs at 2.96 Å and all at 4.35 Å)", "energy_meV_per_magnetic_atom": -22}, {"order": "spins opposed in none of the Ni–Ni pairs at 2.96 Å and half at 4.35 Å", "energy_meV_per_magnetic_atom": -14.1}, {"order": "spins opposed in all of the Ni–Ni pairs at 2.96 Å and none at 4.35 Å", "energy_meV_per_magnetic_atom": -13.1}, {"order": "parallel spins", "energy_meV_per_magnetic_atom": 0}]}, "ground_state": {"method": "r²SCAN", "program": "our DFT code", "energy_above_hull_meV_per_atom": 72}, "repeats": [{"of": "relaxation and ground state", "report": ["VASP relaxed MgNiPt₂ again in r²SCAN, from our DFT code's structure but with its own starting spins, with VASP's own PAW files and energies of the elements. Our DFT code's values are in brackets.", "It has space group P4/mmm, with a = 4.314 Å (4.316 Å), c = 3.018 Å (3.017 Å).", "Formation energy: −0.479 eV per atom (−0.470).", "Volume: 14.04 Å³ per atom (14.05).", "Gap: 0.00 eV (0.00).", "Net moment: 0.00 μB per formula unit (0.00).", "Largest site moment: 0.89 μB (0.87).", "Magnetism: antiferromagnetic, with no net moment. Spins are parallel out to 3.02 Å, and opposed in all of the Ni–Ni pairs at 4.31 Å and in all at 5.26 Å. The spins form alternating (110) layers, 3.1 Å apart. The moments within atomic spheres, whose radii are about 0.4 of each atom's shortest bond and so grow with it, are Ni ±0.89 μB.", "This is the lowest state found from ten collinear starts. On the structure relaxed from parallel spins, rougher runs with fewer k-points give the states these energies in meV per Ni, by the share of Ni–Ni pairs that are opposed: this order (none at 2.98 Å and all at 4.33 Å), −30; all at 2.98 Å and none at 4.33 Å, −14.4; parallel, 0; half at 2.98 Å and none at 4.33 Å, +6.5. With each relaxed and with the full k-points, this state lies 29 meV per Ni below parallel spins. The list leaves out further states, from +10.3 up."], "run_times": {"this_calculation": ["VASP, r²SCAN single point, 11 runs (light settings): from 60 s (4 atoms, 588 k-points) to 33 min (8 atoms, 256 k-points, spin-polarised) on 4 vCPUs (AMD EPYC), summing to 1.7 h.", "VASP, r²SCAN single point, 3 runs (spin-polarised): from 4.7 min (8 atoms, 400 k-points) to 9.2 min (16 atoms, 128 k-points, light settings) on 16 vCPUs, summing to 23 min.", "The learned potential PET-OMat, finite-difference Hessian to precondition DFT's relaxation, 7 runs: from 5 s to 13 s (both of those: 4 atoms) on 4 vCPUs (AMD EPYC), summing to 55 s.", "VASP, r²SCAN relaxation (4 atoms, 350 k-points, 3 steps): 5.7 min on 4 vCPUs (AMD EPYC).", "VASP, r²SCAN relaxation, 6 runs: from 1.9 min (4 atoms, 350 k-points, spin-polarised, 2 steps) to 8.7 min (8 atoms, 400 k-points, spin-polarised, 3 steps) on 16 vCPUs, summing to 30 min.", "VASP, r²SCAN single point with band energies (8 atoms, 400 k-points, bands at 106 k-points, spin-polarised): 5.9 min on 16 vCPUs (AMD EPYC).", "Together these used 23 vCPU-hours."]}}], "notes_on_the_results": {"notes": ["By their coarse meshes of k-points, the list's energies can be several meV off.", "Spins are parallel out to 3.02 Å, and opposed in all of the Ni–Ni pairs at 4.32 Å and in all at 5.27 Å. The spins form alternating (110) layers, 3.1 Å apart.", "This is the lowest state found from ten collinear starts. The list's distances and energies, per Ni, are from rougher runs with fewer k-points, on the structure relaxed from parallel spins. With the two compared states relaxed and with the full k-points, this state lies 30 meV per Ni below parallel spins. The list leaves out further states, from +6.0 up."]}}